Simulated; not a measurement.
{"formula": "NaH3Se2O6", "space_group": "P2_1/c", "property": "phonon spectrum", "method": {"name": "harmonic phonons by finite displacements in r²SCAN", "program": "Our DFT code for the forces and phonopy 4.13 for the dynamical matrices, with our own scripts for the force constants, their interpolation and the sums", "known_error": "In our tests of r²SCAN, 11 of 136 crystals with a measured structure had an imaginary mode, and in 7 crystals whose lowest mode was at 20i to 73i cm⁻¹, VASP's lay within 9 cm⁻¹ of it. Those tests had phonopy's usual interpolation, and not this one, which hasn't been tested against measurement. It's least sure for the softest sound waves, which it can make too stiff or too soft, above all in layers, chains or molecules."}, "notes": ["The force constants are from frozen waves at 8 distinct wavevectors, on a superlattice that is at least 8 Å across.", "The LO–TO splitting is from Born charges and ε∞ found by perturbation theory in our DFT code with r²SCAN.", "The optical frequencies at Γ are without the shift of the longitudinal modes.", "The zone's boundary is listed only where a wave doubles the cell.", "A negative frequency is an imaginary one.", "Wavevectors q are in the reciprocal axes of the conventional cell.", "The remaining notes are on the crystal's structure and ground state.", "The gap in r²SCAN is typically 20 to 30% too narrow, by our tests."], "caution": "Some of these results are doubtful; see the notes after them.", "values": {"has_imaginary_modes": true, "most_imaginary_frequency_cm-1": -759, "most_imaginary_at": "Γ", "highest_frequency_cm-1": 2893, "optical_frequencies_at_gamma_cm-1": [-759, -381, 58, 60, 61, 66, 73, 85, 92, 110, 110, 114, 117, 119, 126, 137, 140, 141, 168, 176, 193, 193, 205, 229, 260, 265, 269, 275, 281, 315, 316, 320, 339, 381, 399, 424, 427, 434, 516, 539, 547, 630, 634, 646, 664, 790, 790, 818, 841, 847, 862, 867, 875, 945, 949, 955, 959, 1122, 1131, 1249, 1257, 1269, 1270, 1431, 1433, 2753, 2753, 2837, 2848], "highest_longitudinal_frequency_at_gamma_cm-1": 2893, "frequencies_at_zone_boundary_cm-1": {"q = (1/2, 0, 0)": [-679, -534, 26, 36, 47, 66, 66, 69, 77, 85, 86, 97, 103, 111, 112, 116, 118, 127, 133, 139, 140, 160, 163, 163, 181, 204, 239, 243, 248, 251, 265, 282, 317, 320, 321, 331, 397, 400, 400, 432, 435, 487, 548, 558, 638, 640, 642, 667, 792, 797, 820, 830, 873, 873, 878, 879, 937, 940, 946, 948, 1125, 1126, 1250, 1259, 1270, 1271, 1423, 1427, 2759, 2761, 2835, 2853], "q = (1/2, 1/2, 0)": [-662, -662, 39, 39, 59, 59, 64, 64, 94, 94, 100, 100, 106, 106, 121, 121, 130, 130, 137, 137, 146, 146, 152, 152, 211, 211, 240, 240, 245, 245, 275, 275, 317, 317, 326, 326, 387, 387, 402, 402, 439, 439, 551, 551, 642, 642, 649, 649, 792, 792, 836, 836, 874, 874, 882, 882, 940, 940, 949, 949, 1125, 1125, 1259, 1259, 1264, 1264, 1425, 1425, 2811, 2811, 2816, 2816], "q = (1/2, 1/2, 1/2)": [-661, -661, 42, 42, 57, 57, 69, 69, 91, 91, 99, 99, 107, 107, 128, 128, 128, 128, 134, 134, 143, 143, 154, 154, 211, 211, 238, 238, 248, 248, 274, 274, 315, 315, 327, 327, 387, 387, 401, 401, 441, 441, 551, 551, 640, 640, 650, 650, 792, 792, 836, 836, 875, 875, 880, 880, 941, 941, 948, 948, 1125, 1125, 1260, 1260, 1263, 1263, 1425, 1425, 2813, 2813, 2815, 2815], "q = (1/2, 0, 1/2)": [-608, -608, 37, 37, 53, 53, 66, 66, 81, 81, 95, 95, 108, 108, 114, 114, 122, 122, 138, 138, 144, 144, 163, 163, 194, 194, 241, 241, 250, 250, 271, 271, 319, 319, 327, 327, 393, 393, 421, 421, 460, 460, 554, 554, 637, 637, 658, 658, 794, 794, 825, 825, 874, 874, 876, 876, 939, 939, 947, 947, 1125, 1125, 1254, 1254, 1271, 1271, 1425, 1425, 2760, 2760, 2845, 2845], "q = (0, 1/2, 1/2)": [-580, -580, 39, 39, 54, 54, 65, 65, 76, 76, 102, 102, 105, 105, 117, 117, 132, 132, 132, 132, 152, 152, 172, 172, 202, 202, 253, 253, 256, 256, 275, 275, 321, 321, 322, 322, 402, 402, 405, 405, 472, 472, 544, 544, 642, 642, 650, 650, 806, 806, 848, 848, 869, 869, 872, 872, 954, 954, 969, 969, 1124, 1124, 1258, 1258, 1264, 1264, 1440, 1440, 2824, 2824, 2839, 2839], "q = (0, 1/2, 0)": [-578, -578, 43, 43, 55, 55, 59, 59, 70, 70, 105, 105, 107, 107, 121, 121, 127, 127, 138, 138, 149, 149, 172, 172, 202, 202, 252, 252, 257, 257, 274, 274, 319, 319, 324, 324, 398, 398, 410, 410, 475, 475, 547, 547, 637, 637, 653, 653, 806, 806, 852, 852, 866, 866, 872, 872, 954, 954, 970, 970, 1124, 1124, 1258, 1258, 1264, 1264, 1441, 1441, 2819, 2819, 2847, 2847], "q = (0, 0, 1/2)": [-367, -367, 34, 34, 39, 39, 49, 49, 71, 71, 86, 86, 114, 114, 115, 115, 127, 127, 132, 132, 168, 168, 185, 185, 220, 220, 246, 246, 271, 271, 287, 287, 317, 317, 340, 340, 390, 390, 428, 428, 515, 515, 543, 543, 632, 632, 666, 666, 791, 791, 827, 827, 858, 858, 877, 877, 947, 947, 958, 958, 1131, 1131, 1258, 1258, 1269, 1269, 1436, 1436, 2753, 2753, 2852, 2852]}, "dispersion_cm-1": {"(ζ, 0, 0)": {"ζ = 0": [-653, -381, 0, 0, 0, 60, 61, 61, 66, 73, 85, 92, 110, 114, 117, 119, 125, 126, 137, 140, 152, 168, 183, 193, 199, 205, 229, 260, 265, 270, 275, 281, 315, 316, 332, 339, 381, 399, 424, 428, 486, 516, 539, 547, 630, 634, 664, 681, 790, 794, 818, 841, 847, 862, 867, 875, 945, 949, 955, 959, 1131, 1132, 1257, 1260, 1269, 1270, 1432, 1433, 2753, 2753, 2848, 2890], "ζ = 1/4*": [-667, -413, 35, 40, 47, 55, 65, 68, 68, 88, 93, 99, 110, 113, 115, 116, 125, 127, 131, 142, 150, 158, 169, 176, 193, 195, 227, 249, 256, 263, 269, 288, 318, 322, 324, 328, 388, 399, 414, 430, 460, 496, 544, 558, 635, 636, 654, 674, 790, 793, 819, 825, 861, 870, 877, 894, 943, 946, 953, 954, 1124, 1128, 1253, 1259, 1269, 1271, 1429, 1429, 2756, 2757, 2837, 2874], "ζ = 1/2": [-679, -534, 26, 36, 47, 66, 66, 69, 77, 85, 86, 97, 103, 111, 112, 116, 118, 127, 133, 139, 140, 160, 163, 163, 181, 204, 239, 243, 248, 251, 265, 282, 317, 320, 321, 331, 397, 400, 400, 432, 435, 487, 548, 558, 638, 640, 642, 667, 792, 797, 820, 830, 873, 873, 878, 879, 937, 940, 946, 948, 1125, 1126, 1250, 1259, 1270, 1271, 1423, 1427, 2759, 2761, 2835, 2853]}, "(0, ζ, 0)": {"ζ = 0": [-759, -228, 0, 0, 0, 58, 60, 61, 66, 80, 90, 92, 110, 110, 114, 117, 119, 126, 137, 141, 145, 168, 176, 193, 193, 217, 229, 260, 269, 273, 275, 283, 315, 316, 320, 339, 383, 399, 424, 427, 434, 539, 547, 625, 630, 646, 657, 664, 790, 818, 835, 841, 862, 867, 873, 875, 949, 955, 959, 968, 1122, 1132, 1249, 1257, 1269, 1271, 1431, 1456, 2753, 2837, 2848, 2854], "ζ = 1/4*": [-712, -357, 30, 32, 34, 57, 60, 66, 70, 79, 97, 105, 105, 112, 113, 120, 122, 129, 133, 140, 143, 151, 168, 180, 209, 224, 229, 245, 257, 271, 273, 282, 316, 318, 321, 334, 386, 402, 415, 422, 443, 535, 547, 563, 632, 642, 644, 662, 797, 811, 845, 856, 860, 867, 872, 874, 953, 953, 965, 970, 1122, 1129, 1252, 1259, 1265, 1268, 1434, 1450, 2781, 2836, 2846, 2851], "ζ = 1/2": [-578, -578, 43, 43, 55, 55, 59, 59, 70, 70, 105, 105, 107, 107, 121, 121, 127, 127, 138, 138, 149, 149, 172, 172, 202, 202, 252, 252, 257, 257, 274, 274, 319, 319, 324, 324, 398, 398, 410, 410, 475, 475, 547, 547, 637, 637, 653, 653, 806, 806, 852, 852, 866, 866, 872, 872, 954, 954, 970, 970, 1124, 1124, 1258, 1258, 1264, 1264, 1441, 1441, 2819, 2819, 2847, 2847]}, "(0, 0, ζ)": {"ζ = 0": [-381, -353, 0, 0, 0, 60, 61, 62, 66, 73, 85, 92, 110, 112, 114, 117, 119, 126, 137, 140, 168, 169, 179, 193, 205, 229, 238, 260, 265, 275, 281, 293, 315, 316, 339, 341, 381, 399, 424, 432, 514, 516, 539, 547, 630, 634, 664, 668, 790, 792, 818, 841, 847, 862, 875, 877, 945, 949, 955, 961, 1131, 1131, 1257, 1259, 1269, 1270, 1433, 1438, 2753, 2753, 2848, 2857], "ζ = 1/4*": [-377, -357, 19, 19, 27, 51, 53, 61, 66, 76, 83, 91, 112, 112, 114, 118, 124, 124, 136, 137, 168, 169, 181, 190, 210, 227, 240, 254, 268, 274, 283, 291, 316, 317, 339, 341, 384, 396, 426, 431, 514, 516, 541, 546, 630, 633, 665, 668, 790, 792, 820, 835, 852, 861, 876, 877, 946, 949, 956, 960, 1131, 1131, 1258, 1259, 1269, 1270, 1434, 1438, 2753, 2753, 2849, 2855], "ζ = 1/2": [-367, -367, 34, 34, 39, 39, 49, 49, 71, 71, 86, 86, 114, 114, 115, 115, 127, 127, 132, 132, 168, 168, 185, 185, 220, 220, 246, 246, 271, 271, 287, 287, 317, 317, 340, 340, 390, 390, 428, 428, 515, 515, 543, 543, 632, 632, 666, 666, 791, 791, 827, 827, 858, 858, 877, 877, 947, 947, 958, 958, 1131, 1131, 1258, 1258, 1269, 1269, 1436, 1436, 2753, 2753, 2852, 2852]}}, "density_of_states": {"bin_width_cm-1": 200, "percent_of_modes": [31, 19, 8, 8, 14, 3, 6, 3, 0, 0, 0, 0, 0, 2, 4], "percent_imaginary": 2.8}, "mean_frequency_cm-1": null, "zero_point_energy_meV_per_atom": null, "vibrational_entropy_J_per_K_mol_atoms": null, "isochoric_heat_capacity_J_per_K_mol_atoms": null}, "structure": {"cell": {"a": 4.338, "b": 6.266, "c": 11.144, "beta": 109.01}, "sites": [["Na", "2a", 0, 0, 0], ["H", "2c", 0, 0, 0.5], ["H", "4e", 0.1904, 0.0628, 0.8099], ["Se", "4e", 0.3067, 0.6378, 0.8476], ["O", "4e", 0.0264, 0.1835, 0.7946], ["O", "4e", 0.1108, 0.6485, 0.9588], ["O", "4e", 0.4555, 0.6161, 0.361]], "relaxed_in": "r²SCAN", "starting_structure": "a calculated one from the Materials Project"}, "ground_state": {"method": "r²SCAN", "program": "our DFT code", "energy_above_hull_meV_per_atom": 28, "magnetic_order": "none"}, "notes_on_the_results": {"notes": ["For the interpolation, each force constant, apart from the dipoles' part, which is summed by Ewald's method, is shared among its pair's periodic images, with weights that fall as the seventh power of their distance, and the shares are then adjusted to meet Born and Huang's conditions of rotational invariance and zero stress. That leaves the modes at the superlattice's own wavevectors as they were calculated.", "There are imaginary modes at 8 of the 8 wavevectors that were calculated. The lowest calculated mode is 759i cm⁻¹ at Γ. It has 72% of its kinetic energy on H and 21% on O. H moves furthest. So the crystal would distort at 0 K, unless zero-point motion prevents it. Heat can make such a structure stable, which harmonic phonons can't show.", "The sums over the modes don't count as values, since they need every mode to be real. With every imaginary mode, which is 2.8% of all, taken as a real one of the same size, the sums over the zone give a mean frequency of 623 cm⁻¹, a zero-point energy of 115.9 meV per atom, and at 298 K an entropy of 19.0 and a heat capacity of 15.3 J/(K·mol of atoms). The lowest gap in the spectrum runs from 366 to 381 cm⁻¹.", "The dispersion's lines are in the reciprocal axes of the conventional cell, and run from Γ up to the wave that doubles the primitive cell. A point with * is interpolated, which is least sure for the lowest branches, and can make a real mode imaginary, or an imaginary one real. At ζ = 0 the longitudinal modes have their shift for that direction. On a superlattice under 10 Å across, a low mode with * can be off by half or more, as one was in our test of HfVGe.", "The remaining notes are on the crystal's structure and ground state.", "The crystal lies 28 meV per atom above another structure of this formula, one from the Materials Project in space group Pc."]}, "run_times": {"this_property": ["Our DFT code, r²SCAN single point (24 atoms, 48 k-points): 18 s on 4 vCPUs (AMD EPYC).", "Our DFT code, r²SCAN single point, 171 runs: from 5 s (24 atoms, 48 k-points) to 29 s (48 atoms, 24 k-points) on 16 vCPUs (AMD EPYC), summing to 41 min.", "Our DFT code, r²SCAN DFPT permittivity and Born charges with their ground state (24 atoms, 36 k-points, further k-points of its own for the field's response): 13 s on 16 vCPUs (AMD EPYC).", "phonopy, phonon spectrum and thermal properties from given force constants (24 atoms): 8 s on 4 vCPUs (AMD EPYC).", "phonopy, phonon spectrum and thermal properties from given force constants (24 atoms): 86 s on 1 vCPU (Intel Xeon).", "phonopy, phonon density of states from given force constants (24 atoms): 23 s on 1 vCPU (Intel Xeon).", "phonopy, phonon dispersion from given force constants (24 atoms): 1 s on 1 vCPU (Intel Xeon).", "Together these used 11 vCPU-hours."]}}